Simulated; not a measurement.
{"formula": "V12FeSn3", "space_group": "Pmmm", "property": "a calculation that gave no result", "of": {"calculation": "the spins' linear response", "settings": {"transition": "Curie", "functional": "r2SCAN"}}, "method": {"name": "the spins' linear response, for the crystal as relaxed in r²SCAN", "program": "dft"}, "notes": ["The remaining notes are on the crystal's structure and ground state.", "r²SCAN puts the magnetic metals Cr, Fe and Co too low in energy beside many of their compounds, so one that has been made can seem unstable, most of all where that element is among its competing phases.", "r²SCAN can give a metal moments that are too large, or that the real one lacks, and can choose the wrong order."], "caution": "The crystal's structure or ground state is in some doubt; see the notes after the results.", "structure": {"cell": {"a": 4.879, "b": 4.862, "c": 9.743}, "sites": [["V", "2m", 0, 0.2641, 0], ["V", "2n", 0, 0.2454, 0.5], ["V", "2s", 0.5, 0, 0.113], ["V", "2s", 0.5, 0, 0.3688], ["V", "4x", 0.2614, 0.5, 0.2377], ["Fe", "1f", 0.5, 0.5, 0], ["Sn", "1h", 0.5, 0.5, 0.5], ["Sn", "2q", 0, 0, 0.2485]], "relaxed_in": "r²SCAN", "starting_structure": "a guess, made by putting other elements into a known structure and scaling its cell"}, "ground_state": {"method": "r²SCAN", "program": "dft", "energy_above_hull_meV_per_atom": 61, "magnetic_order": "ferrimagnetic", "kind_of_order_is_decided_in_this_method": false}, "notes_on_the_results": {"notes": ["The calculation in r²SCAN gave no ordering temperature. The response couldn't be completed, as happens where a moment dies on the finer mesh or the state is unstable, so there are no values.", "The remaining notes are on the crystal's structure and ground state.", "The magnetic order is undecided, since the lowest states are too close to rank with confidence."]}, "run_times": {"this_calculation": ["r²SCAN single point (16 atoms, 64 k-points, spin-polarised, light settings): 20 s on 4 vCPUs (Intel Xeon).", "r²SCAN single point with exchange couplings, stopped by an error (16 atoms, 490 k-points, spin-polarised): 22 min on 16 vCPUs (Intel Xeon).", "Together these used 5.9 vCPU-hours."]}}